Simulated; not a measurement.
{"formula": "TlAsS2", "space_group": "P2_1/c", "property": "relaxed structure and ground state", "method": {"name": "vdW-DF3-opt2", "program": "VASP 6.6.1", "in_general": "The crystal is relaxed with density functional theory in VASP, a plane-wave PAW code, using vdW-DF3-opt2, a nonlocal van der Waals functional, with spin. DFT starts from a learned potential's guess (PET-MAD or PET-OMat) where that lies near the starting structure, and from the starting structure too where the guess goes far. A few collinear magnetic orders are tried wherever a moment survives, and the relaxation keeps the starting symmetry unless such an order lowers it. All this is at 0 K, for perfectly ordered crystals, without zero-point energy, spin–orbit coupling or a Hubbard U. VASP gives the energies, forces and stresses, and our own optimiser moves the atoms and the cell, with the stress corrected for the finite cutoff.", "caveats": ["Spin–orbit coupling, which is left out, may narrow this gap. In our tests on 202 insulators with thallium, pooled over methods from PBE and r²SCAN to hybrids and G₀W₀, it took 0.15 eV off the gap in the median, and up to 1.0."]}, "structure": {"cell": {"a": 6.09, "b": 11.379, "c": 12.301, "beta": 104.64}, "sites": [["Tl", "4e", 0.1636, 0.184, 0.0575], ["Tl", "4e", 0.2719, 0.5606, 0.9005], ["As", "4e", 0.2265, 0.6661, 0.1921], ["As", "4e", 0.4542, 0.0887, 0.8625], ["S", "4e", 0.1905, 0.5622, 0.6502], ["S", "4e", 0.2632, 0.0407, 0.6774], ["S", "4e", 0.2847, 0.6806, 0.376], ["S", "4e", 0.4118, 0.2081, 0.3328]], "relaxed_in": "vdW-DF3-opt2", "starting_structure": "a measured one from the Crystallography Open Database", "before_relaxation": {"space_group": "P2_1/c", "cell": {"a": 6.114, "b": 11.313, "c": 12.296, "beta": 104.21}, "sites": [["Tl", "4e", 0.1628, 0.1879, 0.0523], ["Tl", "4e", 0.2644, 0.5557, 0.8989], ["As", "4e", 0.227, 0.6649, 0.1948], ["As", "4e", 0.466, 0.0863, 0.8647], ["S", "4e", 0.188, 0.557, 0.651], ["S", "4e", 0.271, 0.039, 0.683], ["S", "4e", 0.285, 0.689, 0.378], ["S", "4e", 0.425, 0.212, 0.333]]}}, "values": {"volume_Å3_per_atom": 25.77, "density_g_per_cm3": 5.53, "formation_energy_eV_per_atom": -0.294, "band_gap_eV": 1.42, "least_direct_gap_eV": 1.51, "magnetic_order": "none"}, "measured": ["Measured at an unlisted temperature: a = 6.114 Å, b = 11.313 Å, c = 12.296 Å and β = 104.21° (Balić-Žunić et al., Neues Jahrbuch für Mineralogie, Abhandlungen 168, 213, 1995; COD 9011731). The relaxed volume is the same. In the measured cell, the relaxed fractional coordinates put every atom within 0.10 Å of its measured place."], "notes_on_the_results": {"notes": ["Relaxed TlAsS₂: space group P2_1/c, 32 atoms in the primitive cell, 25.77 Å³ per atom, 5.53 g/cm³", "Neighbours: Tl1 has 6 S at 3.01 to 3.45 Å and 1 As at 3.49 Å [1 more S at 3.68 Å]. Tl2 has 5 S at 2.96 to 3.34 Å and 1 Tl at 3.49 Å [1 more S at 3.61 Å]. As1 has 3 S (1 at 2.21, 1 at 2.35 and 1 at 2.38 Å) [AsS₃ trigonal pyramid]. As2 has 3 S (1 at 2.23 and 2 at 2.34 Å) and 1 Tl at 3.49 Å. S1 and S3 have 1 As at 2.21 to 2.23 Å and 3 Tl at 2.96 to 3.25 Å. S2 has 2 As at 2.34 and 2.38 Å (101° apart) and 3 Tl (1 at 3.16, 1 at 3.22 and 1 at 3.45 Å). S4 has 2 As at 2.34 and 2.35 Å (99° apart) and 2 Tl at 3.34 and 3.35 Å.", "DFT ends in this structure both from the starting structure and from a learned potential's guess.", "Formation energy: −0.294 eV per atom, from hcp Tl (space group P6_3/mmc), grey As (space group R-3m) and orthorhombic S₈ (space group Fddd).", "Magnetism: no moments survive from a start with parallel spins.", "Band gap (vdW-DF3-opt2): 1.42 eV, indirect, from a point near k = (0.44, 0, −0.26) to Γ. The least direct gap is 1.51 eV, at the zone-boundary point k = (0.5, 0, 0). Spin–orbit coupling, which is left out, may narrow this gap. In our tests on 202 insulators with thallium, pooled over methods from PBE and r²SCAN to hybrids and G₀W₀, it took 0.15 eV off the gap in the median, and up to 1.0. Here k is in the reciprocal axes of the conventional cell."]}, "run_times": {"this_calculation": ["The learned potential PET-MAD, first guess at the structure, which DFT may not use (32 atoms): 12 s on 4 vCPUs (Intel Xeon).", "VASP, vdW-DF3-opt2 single point, 2 runs (32 atoms, 6 k-points, spin-polarised, light settings): 2.2 to 3.0 min each on 32 vCPUs (AMD EPYC).", "The learned potential PET-OMat, finite-difference Hessian to precondition DFT's relaxation, 3 runs (32 atoms): 10 to 16 s each on 4 vCPUs (Intel Xeon), summing to 39 s.", "VASP, vdW-DF3-opt2 relaxation, 3 runs (32 atoms): from 13 min (6 k-points, 7 steps) to 19 min (6 k-points, 5 steps) on 32 vCPUs, summing to 46 min.", "VASP, vdW-DF3-opt2 single point with band energies (32 atoms, 12 k-points, bands at 104 k-points): 22 min on 32 vCPUs (AMD EPYC).", "Together these used 39 vCPU-hours."]}}